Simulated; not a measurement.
{"formula": "ScV2Ni9", "space_group": "P4/mmm", "property": "magnetic moments under pressure", "method": {"name": "r²SCAN, from cells of slightly less and more volume with the shape and atoms relaxed, at 0 K", "program": "dft", "known_error": "In our tests of r²SCAN on three strongly magnetic metals, the net moment's fall with pressure was within 12% of the measured one in two of them, but three times too small in YFe₂, and in 29 crystals whose d ln m/d ln V was 1 or more, another meta-GGA found no magnetic order in half, and typically differed by a factor of two in the rest."}, "notes": ["The remaining notes are on the crystal's structure and ground state.", "r²SCAN can give a metal moments that are too large, or that the real one lacks, and can choose the wrong order."], "caution": "The crystal's structure or ground state is in some doubt; see the notes after the results.", "structure": {"cell": {"a": 3.566, "c": 10.742}, "sites": [["Sc", "1a", 0, 0, 0], ["V", "2g", 0, 0, 0.3351], ["Ni", "1c", 0.5, 0.5, 0], ["Ni", "2e", 0, 0.5, 0.5], ["Ni", "2h", 0.5, 0.5, 0.3394], ["Ni", "4i", 0, 0.5, 0.1795]], "relaxed_in": "r²SCAN", "starting_structure": "a calculated one from the Alexandria database"}, "values": {"log_moment_slope_with_log_volume": 2.37, "hydrostatic_bulk_modulus_GPa": 203}, "ground_state": {"method": "r²SCAN", "program": "dft", "energy_above_hull_meV_per_atom": 34, "magnetic_order": "antiferromagnetic", "kind_of_order_is_decided_in_this_method": false}, "notes_on_the_results": {"notes": ["With 2% less and more volume (steps of 0.02 in ln V), and the shape and atoms relaxed, in the same magnetic order, the pressure changes by +4.25 and −3.86 GPa, which is a bulk modulus of 203 GPa. Each 1% of volume changes a by 0.33% and c by 0.34%.", "The integral of the spin density's size, which is 0.18 μB per atom, changes by −4.56% when squeezed and by +4.91% when stretched, so d ln m/d ln V is 2.37.", "The remaining notes are on the crystal's structure and ground state.", "The magnetic order is undecided, since the lowest states are too close to rank with confidence."]}, "run_times": {"this_property": ["r²SCAN relaxation in a fixed cell, 7 runs (24 atoms, 300 k-points, spin-polarised): from 27 s (1 step) to 95 s (3 steps) on 16 vCPUs, summing to 7.7 min."]}}